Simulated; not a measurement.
{"formula": "Pd4Se", "space_group": "P-42_1c", "property": "surface energy and work function", "of": {"face": "(0 0 1)", "terminations": ["Se, with 2 Pd at 0.89 Å beneath it as cut", "2 Pd, with 2 Pd at 1.07 Å beneath it as cut"]}, "method": {"name": "r²SCAN on a slab", "program": "dft", "known_error": "In our r²SCAN tests, work functions were 0.2 eV too low on average and up to 0.7 (37 faces of 16 crystals), and five elements' mean surface energies within 21% of measurement; compounds' are untested."}, "notes": ["The surface stress is rough: in our test on one face of a metal, it went from 0.8 to 1.9 N/m with the mesh and the thickness.", "The cut breaks 28.8 Pd–Pd (2.84 to 2.95 Å) and 14.4 Pd–Se (2.47 to 2.51 Å) bonds per nm², for the two new faces together.", "The slab's two sides differ, so its energy and stress are their means, and any pair of numbers is in the order of the terminations.", "The slab is bare and stoichiometric. A learned potential (PET-OMat) chose its cut and starting positions, from which r²SCAN relaxed it, with its middle held. A reconstruction may have been missed, and no other thickness was tried."], "values": {"mean_surface_energy_J_per_m2": 1.21, "work_function_eV": [5.12, 4.69], "mean_tensile_surface_stress_averaged_over_directions_N_per_m": 1.4, "outer_atoms_move_out_from_slab_middle_A": [{"Se": -0.03}, {"Pd": -0.17}]}, "structure": {"cell": {"a": 5.273, "c": 5.689}, "sites": [["Pd", "8e", 0.1296, 0.2681, 0.3441], ["Se", "2a", 0, 0, 0]], "relaxed_in": "r²SCAN", "starting_structure": "a calculated one from the Materials Project", "slab": {"atoms": 30, "thickness_A": 17.1, "surface_cell": {"a": 5.27, "b": 5.27, "gamma": 90.0}}}, "ground_state": {"method": "r²SCAN", "program": "dft", "energy_above_hull_meV_per_atom": 0, "magnetic_order": "none"}, "notes_on_the_results": {"notes": ["Another cut of this face gives 1.2 J/m²."]}, "run_times": {"this_property": ["The learned potential PET-OMat, screening and relaxations of candidate slabs, 4 runs (at most 112 atoms): from 36 s (1 face) to 6.7 min (13 faces) on 16 vCPUs (AMD EPYC), summing to 9.6 min.", "r²SCAN relaxation in a fixed cell, 5 runs (cell with vacuum): from 7.4 min (30 atoms, 49 k-points, 4 steps) to 25 min (50 atoms, 28 k-points, 5 steps) on 16 vCPUs, summing to 68 min.", "r²SCAN single point, 10 runs: from 28 s (10 atoms, 1,452 k-points) to 8.4 min (60 atoms, 49 k-points, cell with vacuum) on 16 vCPUs, summing to 30 min.", "Together these used 29 vCPU-hours.", "These runs were for 5 cuts of its faces together."]}}